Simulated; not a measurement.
{"formula": "LiGa(BO3)(OH)·H2O", "space_group": "Cc", "property": "band gap", "method": {"name": "HSE06, without phonons or spin–orbit coupling, but for the values that name the coupling", "program": "dft"}, "notes": ["HSE06's band edges were sought on its k-mesh, at points where the ground state's bands lie at or near their edges, and where its own levels pointed to a narrower gap. So a place that symmetry doesn't fix is usually taken from those bands, and is only rough.", "Coordinates of k are in the reciprocal axes of the conventional cell."], "structure": {"cell": {"a": 4.814, "b": 8.342, "c": 11.567, "beta": 91.98}, "sites": [["Li", "4a", 0, -0.0024, 0], ["Ga", "4a", 0.0063, 0.3333, 0.1162], ["H", "4a", 0.0322, 0.1203, 0.3095], ["H", "4a", 0.1717, 0.3937, 0.3032], ["H", "4a", 0.1938, 0.0456, 0.8092], ["B", "4a", 0.0006, 0.3358, 0.5627], ["O", "4a", 0.0234, 0.0077, 0.3339], ["O", "4a", 0.1386, 0.4792, 0.5564], ["O", "4a", 0.1451, 0.1946, 0.5656], ["O", "4a", 0.2162, 0.1656, 0.0657], ["O", "4a", 0.5045, 0.1618, 0.7749]], "relaxed_in": "r²SCAN+rVV10", "starting_structure": "a calculated one from the Materials Project"}, "values": {"band_gap_eV": 6.48, "gap_type": "indirect", "valence_top_at": "near k = (0.67, 0, −0.33)", "conduction_bottom_at": "Γ", "least_direct_gap_eV": 6.71, "least_direct_gap_at": "Γ", "band_gap_with_spin_orbit_eV": 6.48}, "ground_state": {"method": "r²SCAN+rVV10", "program": "dft", "energy_above_hull_meV_per_atom": 32, "band_gap_eV": 5.11, "magnetic_order": "none"}, "notes_on_the_results": {"notes": ["Spin–orbit coupling doesn't change the gap in r²SCAN on this structure, and so is taken not to change HSE06's."], "on_the_method": {"known_error": "In our tests on 19 crystals other than halides to which it gave over 6 eV, HSE06 missed the measured gap, mostly an edge of absorption, by 0.65 eV on average, and was usually too narrow."}}, "run_times": {"this_property": ["HSE06 single point with band energies (22 atoms, 30 k-points, bands at 5 k-points): 36 s on 16 vCPUs (Intel Xeon).", "r²SCAN single point (22 atoms, 48 k-points): 16 s on 4 vCPUs (Intel Xeon).", "r²SCAN single point (22 atoms, 192 k-points): 17 s on 16 vCPUs (Intel Xeon).", "r²SCAN single point with band energies (22 atoms, 48 k-points, bands at 105 k-points): 17 s on 16 vCPUs (Intel Xeon).", "r²SCAN single point with band energies, 2 runs (22 atoms, 48 k-points): 17 s (bands at 18 k-points) and 27 s (bands at 12 k-points) on 4 vCPUs (Intel Xeon).", "r²SCAN+SOC single point with band energies (22 atoms, 48 k-points, with a search for the band edges over many further k-points): 80 s on 16 vCPUs (Intel Xeon).", "Together these used 44 vCPU-minutes.", "Of these, the runs added for a study of the band edges with spin–orbit coupling (methods run: r²SCAN, r²SCAN+SOC) used 34 vCPU-minutes.", "A calculation may also rest on runs that weren't added for it."]}}